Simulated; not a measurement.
{"formula": "BaIr2Ga3", "space_group": "Cmcm", "property": "plasma frequency and Fermi velocity", "method": {"name": "r²SCAN", "program": "The DFT code and BoltzTraP2 26.3.1", "known_error": "In our tests on 28 metals, its plasma frequencies missed the measured ones by 13% in the median and were mostly too high, most of all in the magnets Fe and FeSn, at 1.7 and 2.6 times the measured."}, "notes": ["BoltzTraP2 interpolated the bands from 2661 irreducible k-points. The sums over the Fermi surface are at 300 K, without spin–orbit coupling. The plasma frequency is Drude's, unscreened. All electrons are taken to have one mean free path λ, which isn't calculated. Correlations that make electrons heavier are left out."], "values": {"plasma_frequency_eV": 3.3, "rms_fermi_velocity_1e5_m_per_s": 4.6, "resistivity_times_mean_free_path_1e-16_ohm_m2": 22.3, "lowest_plasma_frequency_eV": 3.17, "highest_plasma_frequency_eV": 3.52, "resistivity_times_mean_free_path_along_best_axis_1e-16_ohm_m2": 20.4, "resistivity_times_mean_free_path_along_worst_axis_1e-16_ohm_m2": 24.2}, "structure": {"cell": {"a": 10.651, "b": 7.756, "c": 5.681}, "sites": [["Ba", "4c", 0, 0.1518, 0.25], ["Ir", "8e", 0.3081, 0, 0], ["Ga", "4c", 0, 0.5771, 0.25], ["Ga", "8g", 0.1992, 0.7803, 0.25]], "relaxed_in": "r²SCAN", "starting_structure": "a calculated one from the Open Quantum Materials Database"}, "ground_state": {"method": "r²SCAN", "program": "dft", "energy_above_hull_meV_per_atom": 0, "magnetic_order": "none"}, "notes_on_the_results": {"notes": ["The plasma frequency is 3.52 eV along c, 3.19 along b and 3.17 along a, with a root mean square of 3.30. On their own k-mesh, these sums have 0.38 states per eV and atom at the Fermi level.", "The resistivity times λ is 20.4 × 10⁻¹⁶ Ω m² along c, 22.6 along b and 24.2 along a, with a harmonic mean of 22.3."]}, "run_times": {"this_property": ["r²SCAN single point with band energies, 10 runs (12 atoms, 192 k-points): from 18 s (bands at 155 k-points) to 48 s (bands at 1,330 k-points) on 16 vCPUs, summing to 5.4 min.", "BoltzTraP2, band interpolation and Boltzmann transport, 5 runs (12 atoms, 6 bands): from 4 s (63 irreducible k-points) to 42 s (2,661 irreducible k-points) on 4 vCPUs (AMD EPYC), summing to 62 s.", "Together these used 91 vCPU-minutes."]}}